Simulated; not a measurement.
{"formula": "CoC2O4·2H2O", "space_group": "C2/c", "property": "lattice thermal conductivity", "of": {"temperature_K": 300}, "method": {"name": "the phonons' Boltzmann equation by relaxation times, with three-phonon and isotope scattering but none by spins, and wave-like tunnelling between branches, on forces from r²SCAN+U+rVV10", "program": "The DFT code and phono3py 4.13, with our own scripts for the force constants", "known_error": "In our tests near 300 K, some in PBEsol, crystals that were too anharmonic for this method or had imaginary modes came out at 0.3 to 4 times the measured value."}, "notes": ["Hydrogen's zero-point motion is large, and its effect on the force constants is left out. An element's sites are numbered in the order in which the structure lists them.", "Wavevectors q are in the reciprocal axes of the conventional cell.", "The remaining notes are on the crystal's structure and ground state.", "In our tests on oxides, the gap in r²SCAN with a U missed measured ones by 0.5 eV on average, and was about as often too wide as too narrow.", "r²SCAN+U+rVV10 can choose the wrong magnetic order, or give one to a crystal that really has none."], "caution": "Some of these results are doubtful; see the notes after them.", "structure": {"cell": {"a": 11.061, "b": 5.441, "c": 9.382, "beta": 124.47}, "sites": [["Co", "4e", 0, 0.0605, 0.25], ["H", "8f", 0.1681, 0.1531, 0.1434], ["H", "8f", 0.2307, 0.3784, 0.6522], ["C", "8f", 0.0511, 0.4382, 0.8505], ["O", "8f", 0.0885, 0.3565, 0.4247], ["O", "8f", 0.0888, 0.2327, 0.9235], ["O", "8f", 0.1837, 0.0559, 0.2403]], "relaxed_in": "r²SCAN+U+rVV10 (U = 2.3 eV on Co)", "starting_structure": "a measured one from the Crystallography Open Database"}, "values": {"conductivity_W_per_m_K": null}, "ground_state": {"method": "r²SCAN+U+rVV10", "program": "dft", "energy_above_hull_meV_per_atom": 41, "magnetic_order": "antiferromagnetic"}, "notes_on_the_results": {"notes": ["Those differ slightly, which adds to the error of any difference between the runs, and can by itself fail a check.", "The conductivity isn't settled, since the fitted force constants give imaginary phonons, among them a long sound wave of 9i cm⁻¹ at q = (0, 1/7, 0) (in the Brillouin zone of C2/c), moving the atoms mostly along a, with 52% of its kinetic energy on O (18% on O3 and 17% on O1), 34% on Co and 12% on C, which may be the fit's error or a real instability.", "With the imaginary modes simply left out, phono3py gives 4.4 W/(m K) at 300 K, as a mean over directions, with principal values from 1.9 to 7.7. That is by relaxation times and tunnelling, and without four-phonon scattering. It may be far off, and counts as no value. In our test in DFT, five real crystals with modes of up to 110i cm⁻¹ came out at 0.3 to 1.9 times their measured conductivities.", "The forces are those of the antiferromagnetic state that was calculated, at 0 K. Its spins or orbitals then have less symmetry than the crystal, so the fit averages the force constants over their domains, and misses the harmonic forces by 1.9%. Heat that the spins carry is left out, and so is their scattering of phonons. That scattering would lower the lattice's part, above all where the spins are disordered. In our test at 300 K, MnF₂, MnO and MnTe, and NiO and Fe₂O₃ with a U, came out at 0.7 to 1.4 times their measured conductivities, but Cr₂O₃ at 3.4 times.", "A separate calculation of its harmonic spectrum, by frozen waves, found no imaginary mode at its own wavevectors.", "The remaining notes are on the crystal's structure and ground state.", "Its volume ends 6% smaller than in the measured structure from which it began. The calculation leaves out thermal and zero-point expansion."]}, "run_times": {"this_property": ["Drawing of randomly displaced supercells: 6 s on 4 vCPUs (AMD EPYC).", "r²SCAN+U+rVV10 single point, 36 runs (spin-polarised): from 62 s (156 atoms, 4 k-points) to 16 min (260 atoms, 4 k-points) on 16 vCPUs (AMD EPYC), summing to 3.1 h.", "r²SCAN+U+rVV10 single point, with its SCF unconverged, 4 runs (4 k-points, spin-polarised): from 15 min (156 atoms) to 28 min (208 atoms) on 16 vCPUs (AMD EPYC), summing to 75 min.", "r²SCAN+U+rVV10 single point, 4 runs (4 k-points, spin-polarised): from 23 min (156 atoms) to 35 min (208 atoms) on 32 vCPUs (AMD EPYC), summing to 1.9 h.", "PBEsol+U single point, 2 runs (52 atoms, 24 k-points, spin-polarised): 20 to 34 s each on 16 vCPUs (AMD EPYC).", "PBEsol+U search for the lowest filling of the orbitals (52 atoms, 6 k-points, spin-polarised, light settings): 6.9 min on 4 vCPUs (AMD EPYC).", "PBEsol+U relaxation, 3 runs (52 atoms, spin-polarised): from 60 s (24 k-points, 2 steps) to 3.9 min (84 k-points, 2 steps) on 16 vCPUs (AMD EPYC), summing to 7.5 min.", "PBEsol+U single point with band energies, 2 runs (52 atoms, 84 k-points, spin-polarised): 1.7 min (bands at 37 k-points) and 2.5 min (bands at 107 k-points) on 16 vCPUs (AMD EPYC).", "PBEsol+U DFPT permittivity and Born charges with their ground state (52 atoms, 36 k-points, 4×4×4 k-mesh for the field's response in a reduced basis, spin-polarised): 13 min on 16 vCPUs (AMD EPYC).", "phono3py, harmonic phonons, after a fit of force constants to given forces (26 atoms, 210 q-points): 5.0 min on 16 vCPUs (AMD EPYC).", "phono3py, phonon Boltzmann transport by relaxation times with three-phonon scattering, after a fit of force constants to given forces (26 atoms, 210 q-points): 8.1 min on 16 vCPUs (AMD EPYC).", "Together these used 143 vCPU-hours."]}}